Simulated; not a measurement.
{"material": "amorphous SiO₂/largely crystalline HfO₂ with an oxide layer of 75% Zr and 25% Na", "family": "dipole layers between amorphous silica and largely crystalline hafnia", "design": {"dopant": "Zr", "codopant": "Na", "share": 25}, "added_cations_1e14_per_cm2": {"Na": 1.81, "Zr": 5.44}, "method": "Learned potentials made this structure. NEP89 quenched the two films, and PET-MAD relaxed them, and then, with every mass set to 25 u, melted the middle of the stack at 5000 K, held it at 3200 K for 4.5 ps, cooled it to 1400 K in 9 ps and then to 100 K, and relaxed it. r²SCAN at 500 eV (PAW, Γ point, dipole correction) then relaxed it for up to 12 steps, towards 0.12 eV/Å. Atoms tagged 0 stayed where the potentials put them, and those tagged 2 moved as one body. The undoped stacks' and crystalline oxides' values were calculated beforehand in the DFT code, with the same PAW files. A threshold shift is the vacuum step of a blank, which is the same stack with a layer of HfO₂, less this stack's.", "check_against_measurements": "This method missed its check: for six elements, differences between mean shifts were 0.32 V off, where 0.25 was allowed and predicting no change gives 0.44. That supports a large change's direction, and not its size. The other quantities are unchecked. No measured shift was compared for Na. No measured shift was compared for Zr.", "limits": "There is no silicon channel, gate metal or fixed charge, and the layer was put at the interface by hand. The potentials have no explicit long-range electrostatics. PET-MAD's energies favour large dipoles more than r²SCAN's do, so it probably exaggerates differences between layers. The slab's free faces can set its gap. The melt's height is fixed by an assumed volume for each oxide, which the added thickness mostly repeats.", "note": "This is one small glass. Its step scatters from glass to glass by 0.6 to 1.2 V, depending on the layer, so only the mean of many is a prediction. A state's shares are as the DFT code divides it among the atoms, and another division would give other shares.", "zero_of_the_shifts": "The blank only adds HfO₂ to HfO₂, which should shift nothing, yet its vacuum step lies 0.26 ± 0.05 V from that of the stack with no layer, for an unknown cause. So the zero of these shifts is unsure by about that much, and those from the blank were mostly more negative than the measured ones.", "threshold_shift_of_all_cells_V": {"mean": -0.462, "standard_error": 0.076, "cells": 128, "mean_from_the_stack_with_no_layer": -0.198}, "r2SCAN": {"vacuum_step_hafnia_less_silica_eV": -1.406, "slab_gap_eV": 4.079, "highest_filled_state_shares": {"O": 0.95, "Si": 0.01, "Hf": 0.03, "Zr": 0.0, "Na": 0.0}, "lowest_empty_state_shares": {"O": 0.44, "Si": 0.01, "Hf": 0.15, "Zr": 0.37, "Na": 0.02}, "threshold_shift_V": -0.056, "largest_force_left_eV_per_angstrom": 0.107, "dopants": {"Na": {"effective_coordination_number": 4.91, "oxygen_bond_angstrom": 2.313, "share_of_its_oxygens_on_Si": 0.3, "share_of_its_oxygens_on_Hf": 0.6}, "Zr": {"effective_coordination_number": 5.29, "oxygen_bond_angstrom": 2.065, "share_of_its_oxygens_on_Si": 0.23, "share_of_its_oxygens_on_Hf": 0.73}}, "Si_O_Si_bridges": 44, "oxygens_on_one_Si": 8, "O_O_bonds": 0}, "structure_from_the_learned_potentials": {"cell_angstrom": [10.5, 10.5, 29.0], "elements": "O Si O O O O O O O O O O O Si Si Si O O Si Si O O O O Si Si O Si Si O Si O Si O O O O Si O Si Si O O O Si O O O O O Si O O O O O O O Si O Si O Si O O Si Si Si Si O O O Hf O O Hf Hf O O O O O O O O O O O O Hf O O O Hf O Hf O O O O O O Hf O Hf O O Hf Hf Hf O O Hf O O O Hf Hf O O O O Hf O Hf Hf O Hf O Hf O Hf O O Hf Hf O O O Hf O O O Hf O O Zr Na O Zr Zr O O O Zr Na Zr O O O Zr O O O O", "tags": "011001110001000011001101111100011001001110000010100101100001111000110011111211222221112122211112112122211122112122221122112121221122211222111212111111111111111111111", "positions_angstrom": [[9.02, 7.674, 6.332], [8.41, 10.399, 11.774], [2.871, 6.834, 11.328], [6.569, 7.898, 8.942], [5.704, 0.952, 7.983], [3.399, 8.764, 13.051], [8.782, 7.701, 10.599], [2.353, 1.943, 9.801], [7.184, 9.766, 6.394], [5.627, 4.313, 5.766], [6.888, 3.154, 7.65], [9.596, 4.245, 10.363], [9.786, 10.264, 6.291], [10.114, 6.482, 6.67], [3.222, 9.884, 6.612], [6.782, 3.162, 6.022], [7.03, 9.28, 16.269], [2.373, 6.358, 14.076], [4.653, 4.762, 7.031], [9.652, 3.538, 6.306], [5.792, 6.078, 10.709], [10.457, 5.206, 15.538], [3.261, 10.345, 8.164], [5.585, 2.428, 10.097], [5.895, 6.903, 12.105], [2.082, 6.252, 10.038], [1.893, 9.997, 10.551], [10.106, 7.239, 11.455], [9.175, 4.836, 8.928], [6.327, 1.685, 5.532], [5.993, 0.391, 6.46], [5.558, 8.468, 11.703], [0.844, 10.016, 11.841], [0.166, 2.249, 6.165], [3.303, 5.57, 6.607], [1.059, 3.61, 11.815], [5.41, 5.811, 7.997], [2.508, 6.942, 7.024], [8.324, 9.171, 12.773], [4.983, 2.13, 11.599], [7.863, 8.684, 9.646], [2.224, 7.022, 8.616], [3.272, 8.268, 6.532], [9.987, 6.098, 8.262], [8.67, 9.215, 6.822], [1.891, 0.118, 5.991], [7.497, 10.018, 10.476], [4.352, 3.371, 7.868], [4.712, 0.538, 11.993], [10.084, 5.055, 5.86], [0.534, 0.724, 6.694], [9.919, 5.922, 12.424], [1.067, 7.062, 6.312], [5.7, 9.55, 14.07], [5.805, 2.876, 12.796], [8.748, 9.251, 8.444], [8.274, 3.358, 5.45], [9.363, 3.619, 7.89], [5.638, 2.512, 8.457], [3.573, 2.986, 11.725], [4.817, 9.541, 12.671], [4.652, 6.396, 13.055], [10.056, 4.34, 11.916], [4.597, 10.316, 5.892], [0.81, 0.624, 8.324], [6.348, 6.304, 9.197], [2.276, 3.266, 10.751], [3.188, 7.131, 12.899], [2.168, 0.381, 9.213], [7.698, 5.417, 9.192], [9.958, 0.182, 11.322], [2.432, 4.654, 9.884], [7.568, 8.33, 14.37], [2.053, 9.105, 17.884], [7.245, 6.319, 19.597], [1.917, 0.884, 23.117], [8.914, 0.045, 16.157], [7.426, 3.826, 15.437], [3.666, 7.283, 23.549], [3.666, 10.09, 23.489], [7.164, 10.092, 23.497], [7.168, 2.033, 23.547], [3.666, 4.841, 23.494], [1.883, 3.906, 17.693], [7.212, 3.782, 19.877], [3.601, 6.296, 19.591], [8.906, 4.887, 21.541], [7.306, 1.134, 15.339], [8.915, 7.608, 21.733], [8.915, 0.886, 23.119], [5.415, 10.135, 21.536], [8.992, 9.317, 17.815], [3.718, 8.997, 19.902], [0.22, 2.442, 18.072], [0.148, 9.157, 19.946], [1.916, 6.135, 23.121], [7.159, 6.793, 13.059], [7.097, 9.033, 19.674], [8.905, 10.136, 21.535], [7.079, 1.105, 19.601], [7.164, 4.843, 23.503], [5.415, 4.887, 21.54], [5.417, 0.886, 23.121], [5.459, 6.836, 17.896], [5.471, 5.353, 19.421], [3.742, 1.062, 19.635], [3.666, 2.031, 23.547], [0.167, 3.472, 22.021], [3.676, 2.546, 18.285], [1.894, 5.164, 19.38], [1.914, 4.883, 21.539], [8.826, 1.424, 17.861], [3.668, 8.721, 22.018], [1.917, 2.356, 21.73], [5.416, 7.608, 21.736], [1.914, 10.132, 21.534], [1.878, 10.339, 19.398], [8.589, 5.238, 16.121], [0.164, 10.09, 23.487], [0.167, 7.283, 23.547], [2.007, 1.421, 17.866], [3.61, 0.659, 15.372], [0.167, 8.72, 22.017], [0.47, 8.439, 12.161], [7.166, 3.476, 22.024], [5.407, 10.395, 19.414], [7.168, 7.284, 23.55], [3.667, 3.472, 22.021], [0.184, 3.7, 19.769], [9.029, 5.27, 19.456], [0.168, 2.032, 23.546], [8.915, 6.137, 23.124], [5.418, 2.358, 21.735], [0.172, 1.087, 19.525], [8.955, 10.41, 19.478], [5.417, 6.136, 23.125], [8.916, 2.36, 21.733], [0.165, 4.841, 23.492], [9.35, 9.02, 15.088], [7.127, 2.64, 18.25], [3.547, 3.728, 19.873], [1.916, 7.606, 21.732], [2.364, 3.329, 14.921], [7.166, 8.725, 22.021], [4.926, 9.434, 17.63], [5.39, 3.9, 18.007], [7.555, 2.637, 13.774], [0.242, 7.833, 17.876], [0.566, 6.554, 10.374], [1.853, 5.188, 15.688], [1.845, 1.381, 14.819], [2.34, 6.419, 17.241], [0.124, 1.31, 15.942], [8.899, 6.505, 17.773], [3.598, 7.831, 18.152], [4.134, 4.241, 13.536], [7.307, 7.771, 17.855], [5.444, 1.441, 17.622], [1.397, 0.392, 13.118], [7.812, 1.177, 12.49], [5.469, 0.104, 15.955], [9.157, 3.545, 12.988], [8.876, 3.947, 17.807], [7.456, 6.821, 15.79], [0.284, 6.25, 19.537]]}, "structure_after_r2SCAN": {"cell_angstrom": [10.5, 10.5, 29.0], "elements": "O Si O O O O O O O O O O O Si Si Si O O Si Si O O O O Si Si O Si Si O Si O Si O O O O Si O Si Si O O O Si O O O O O Si O O O O O O O Si O Si O Si O O Si Si Si Si O O O Hf O O Hf Hf O O O O O O O O O O O O Hf O O O Hf O Hf O O O O O O Hf O Hf O O Hf Hf Hf O O Hf O O O Hf Hf O O O O Hf O Hf Hf O Hf O Hf O Hf O O Hf Hf O O O Hf O O O Hf O O Zr Na O Zr Zr O O O Zr Na Zr O O O Zr O O O O", "tags": "011001110001000011001101111100011001001110000010100101100001111000110011111211222221112122211112112122211122112122221122112121221122211222111212111111111111111111111", "positions_angstrom": [[9.02, 7.674, 6.332], [8.367, 10.728, 11.54], [2.877, 6.77, 11.27], [6.569, 7.898, 8.942], [5.704, 0.952, 7.983], [3.308, 8.853, 12.862], [8.717, 7.832, 10.655], [2.3, 1.937, 9.838], [7.184, 9.766, 6.394], [5.627, 4.313, 5.766], [6.888, 3.154, 7.65], [9.6, 4.309, 10.389], [9.786, 10.264, 6.291], [10.114, 6.482, 6.67], [3.222, 9.884, 6.612], [6.782, 3.162, 6.022], [7.024, 9.424, 15.966], [2.357, 6.478, 13.95], [4.653, 4.762, 7.031], [9.652, 3.538, 6.306], [5.726, 6.065, 10.671], [10.445, 5.271, 15.247], [3.261, 10.345, 8.164], [5.571, 2.498, 10.085], [5.85, 7.024, 11.967], [2.007, 6.265, 10.01], [1.881, 9.966, 10.515], [10.075, 7.363, 11.43], [9.175, 4.836, 8.928], [6.327, 1.685, 5.532], [5.993, 0.391, 6.46], [5.45, 8.545, 11.483], [0.78, 10.113, 11.747], [0.166, 2.249, 6.165], [3.303, 5.57, 6.607], [1.0, 3.635, 11.868], [5.41, 5.811, 7.997], [2.508, 6.942, 7.024], [8.178, 9.745, 12.777], [4.905, 2.212, 11.548], [7.817, 8.75, 9.633], [2.224, 7.022, 8.616], [3.272, 8.268, 6.532], [9.987, 6.098, 8.262], [8.67, 9.215, 6.822], [1.891, 0.118, 5.991], [7.42, 10.139, 10.349], [4.352, 3.371, 7.868], [4.621, 0.616, 11.842], [10.084, 5.055, 5.86], [0.534, 0.724, 6.694], [9.95, 6.044, 12.393], [1.067, 7.062, 6.312], [5.615, 9.574, 13.847], [5.68, 2.897, 12.81], [8.748, 9.251, 8.444], [8.274, 3.358, 5.45], [9.363, 3.619, 7.89], [5.638, 2.512, 8.457], [3.52, 3.099, 11.669], [4.723, 9.612, 12.476], [4.683, 6.567, 13.023], [10.041, 4.451, 11.945], [4.597, 10.316, 5.892], [0.81, 0.624, 8.324], [6.348, 6.304, 9.197], [2.179, 3.288, 10.746], [3.182, 7.22, 12.792], [2.168, 0.381, 9.213], [7.698, 5.417, 9.192], [9.944, 0.283, 11.109], [2.228, 4.651, 9.838], [7.55, 8.471, 14.142], [2.038, 9.333, 17.464], [7.24, 6.566, 19.185], [1.891, 1.173, 22.698], [8.959, 0.119, 15.799], [7.344, 3.78, 15.478], [3.64, 7.572, 23.13], [3.64, 10.379, 23.071], [7.138, 10.381, 23.078], [7.141, 2.322, 23.129], [3.64, 5.13, 23.076], [1.828, 4.106, 17.367], [7.17, 4.043, 19.399], [3.597, 6.574, 19.286], [8.88, 5.176, 21.122], [7.366, 1.155, 14.905], [8.889, 7.898, 21.314], [8.889, 1.176, 22.701], [5.388, 10.424, 21.117], [8.981, 9.482, 17.495], [3.665, 9.283, 19.504], [0.156, 2.669, 17.671], [0.139, 9.432, 19.532], [1.89, 6.424, 22.703], [7.212, 6.993, 12.777], [7.063, 9.297, 19.302], [8.879, 10.425, 21.116], [7.03, 1.38, 19.122], [7.138, 5.132, 23.084], [5.389, 5.176, 21.121], [5.391, 1.175, 22.702], [5.412, 7.078, 17.532], [5.438, 5.583, 19.017], [3.705, 1.335, 19.182], [3.64, 2.32, 23.128], [0.141, 3.761, 21.602], [3.636, 2.802, 17.847], [1.877, 5.45, 18.998], [1.888, 5.172, 21.12], [8.781, 1.606, 17.418], [3.642, 9.01, 21.6], [1.891, 2.645, 21.311], [5.39, 7.897, 21.317], [1.887, 10.421, 21.115], [1.845, 10.582, 18.96], [8.559, 5.356, 15.758], [0.138, 10.38, 23.068], [0.141, 7.572, 23.128], [1.978, 1.635, 17.341], [3.617, 0.717, 15.001], [0.141, 9.009, 21.598], [0.359, 8.58, 12.173], [7.14, 3.766, 21.605], [5.395, 10.68, 19.017], [7.142, 7.574, 23.131], [3.641, 3.761, 21.602], [0.159, 3.957, 19.39], [9.041, 5.484, 19.061], [0.142, 2.321, 23.127], [8.889, 6.426, 22.706], [5.392, 2.648, 21.316], [0.148, 1.347, 19.105], [8.9, 10.676, 19.07], [5.391, 6.425, 22.706], [8.89, 2.649, 21.314], [0.139, 5.13, 23.074], [9.366, 8.939, 14.91], [7.097, 2.93, 17.705], [3.537, 4.002, 19.445], [1.89, 7.895, 21.313], [2.454, 3.46, 14.799], [7.14, 9.014, 21.602], [4.892, 9.673, 17.278], [5.313, 4.17, 17.57], [7.511, 2.716, 13.616], [0.23, 8.035, 17.43], [0.533, 6.745, 10.325], [1.819, 5.299, 15.509], [1.87, 1.528, 14.652], [2.26, 6.587, 17.057], [0.056, 1.426, 15.579], [8.909, 6.656, 17.338], [3.572, 8.066, 17.831], [4.133, 4.387, 13.461], [7.312, 7.925, 17.516], [5.409, 1.712, 17.139], [1.336, 0.539, 12.966], [7.877, 1.683, 11.962], [5.448, 0.248, 15.624], [9.118, 3.808, 13.107], [8.958, 4.133, 17.443], [7.332, 6.888, 15.484], [0.248, 6.514, 19.185]]}, "run_times": ["melt and quench of 2 cells with the learned potential PET-MAD, 64 runs (165 atoms): 2,110 to 6,546 s each on 4 vCPUs (AMD EPYC, Intel Xeon).", "r²SCAN relaxation, 128 runs (165 atoms): 109 to 1,124 s each on 16 vCPUs (AMD EPYC, Intel Xeon).", "HSE06 single point, 4 runs (165 atoms): 453 to 757 s each on 16 vCPUs (AMD EPYC)."]}